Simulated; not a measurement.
{"formula": "NaI", "space_group": "Fm-3m", "property": "the optical frequencies, with the atoms that move in each", "method": {"name": "lattice dynamics at Γ, starting from the crystal as relaxed in PBE+D3", "program": "our DFT code", "run_in": "PBE+D3", "as_run": ["Our DFT code calculated the vibrations at Γ by perturbation theory in PBE+D3, for the relaxed crystal."], "in_general": "The harmonic frequencies at the zone centre of the primitive cell are calculated in the ground state's own method and magnetic order, for a metal or an insulator. They leave out the longitudinal shift, anharmonicity and the rest of the zone, so they can't show that a crystal is stable. Against 15 or more crystals' measurements, r²SCAN's and HSE06's highest frequency was typically 2 or 3% off, more if soft. Our DFT code gives the force constants, or VASP the forces on displaced atoms, from which our own scripts take them. The scripts impose the crystal's symmetry and the acoustic sum rule, and find the modes."}, "notes": ["Our DFT code calculated the vibrations at Γ by perturbation theory in PBE+D3, for the relaxed crystal."], "values": {"lowest_optical_vibration_at_Γ_in_cm⁻¹": 128, "highest_vibration_at_Γ_without_the_longitudinal_shift_in_cm⁻¹": 128}, "structure": {"cell": {"a": 6.359}, "sites": [["Na", "4a", 0, 0, 0], ["I", "4b", 0.5, 0.5, 0.5]], "relaxed_in": "PBE+D3", "starting_structure": "a measured one from the Crystallography Open Database"}, "notes_on_the_results": {"notes": ["Optical vibrations at Γ in cm⁻¹: 128 (×3). Its kinetic energy is 85% Na and 15% I. In a polar crystal these are the transverse frequencies.", "Each element's frequency in cm⁻¹, if one of its atoms moved in every primitive cell, all in step, with the other atoms held, as a root mean square over sites and directions: Na 118 and I 50. The root mean square of all the frequencies at Γ, with the three acoustic ones as zero, is 90 cm⁻¹."]}, "run_times": {"this_calculation": ["Our DFT code, PBE+D3 DFPT Γ-point phonons with their ground state (2 atoms, 5×5×5 k-mesh): 2 s on 4 vCPUs (Intel Xeon)."]}}